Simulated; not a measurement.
{"formula": "CoRu3", "space_group": "Pmmn", "property": "electric field gradients and quadrupole couplings", "method": {"name": "r²SCAN", "program": "dft", "known_error": "In our tests on 74 crystals, none a known magnet or with a U, 83 quadrupole couplings lay typically 10% from the measured ones, but small ones can be far off, and in four salts with nearly degenerate d orbitals Fe's Mössbauer splittings were mostly 1.6 to 3 times too large."}, "notes": ["The gradients are for atoms at rest. Vzz is the tensor's principal value of largest size. A coupling is the size of eQVzz/h, for the isotope's tabulated quadrupole moment Q (Stone, IAEA, INDC(NDS)-0833, 2021). A site's number counts its element's sites in the structure's order.", "The gradients are those of the magnetic state, whose order, uneven filling of the orbitals or slight distortion can give a site a gradient or an asymmetry that the structure's symmetry forbids. Where it makes a site's atoms differ, the largest is given. An NQR line leaves out the hyperfine field of that order, which would split it.", "The remaining notes are on the crystal's structure and ground state.", "r²SCAN puts the magnetic metals Cr, Fe and Co too low in energy beside many of their compounds, so one that has been made can seem unstable, most of all where that element is among its competing phases.", "r²SCAN can give a metal moments that are too large, or that the real one lacks, and can choose the wrong order."], "caution": "Some of these results are doubtful; see the notes after them.", "values": {"sites": {"Co": {"Vzz_1e21_V_per_m2": -0.74, "asymmetry": 0.11, "Vzz_axis": "at 40° to its shortest bond (to Ru)", "isotope": "59Co", "quadrupole_coupling_size_MHz": 7.48, "highest_NQR_line_MHz": 1.6}, "Ru1": {"Vzz_1e21_V_per_m2": -0.38, "asymmetry": 0.12, "isotope": "101Ru", "quadrupole_coupling_size_MHz": 4.22, "highest_NQR_line_MHz": 1.26}, "Ru2": {"Vzz_1e21_V_per_m2": 0.6, "asymmetry": 0.41, "isotope": "101Ru", "quadrupole_coupling_size_MHz": 6.72, "highest_NQR_line_MHz": 1.95}}}, "structure": {"origin_choice": 2, "cell": {"a": 4.189, "b": 5.3, "c": 4.617}, "sites": [["Co", "2a", 0.25, 0.25, 0.1615], ["Ru", "2b", 0.25, 0.75, 0.1577], ["Ru", "4e", 0.25, 0.5028, 0.6694]], "relaxed_in": "r²SCAN", "starting_structure": "a calculated one from the Alexandria database"}, "ground_state": {"method": "r²SCAN", "program": "dft", "energy_above_hull_meV_per_atom": 123, "magnetic_order": "antiferromagnetic"}, "notes_on_the_results": {"notes": ["By Löwdin's projections, Co's d orbitals hold 7.71 electrons, and dxy + dx²−y² − (dxz + dyz)/2 − dz² is +0.01, with z along the axis of Vzz. These counts move charge from anions to cations, so they compare only between sites with like neighbours, and to about 0.03 electron. A positive imbalance makes Vzz more positive, but uneven p orbitals, which aren't counted, often outweigh it.", "At Ru1 and Ru2, a coarser mesh of k-points may change the gradient by up to a quarter, or by 0.04 × 10²¹ V/m² where it is small."]}, "run_times": {"this_property": ["r²SCAN single point with electric field gradients, 2 runs (16 atoms, spin-polarised): 56 s (432 k-points) and 1.9 min (864 k-points) on 16 vCPUs (AMD EPYC).", "r²SCAN single point (16 atoms, 432 k-points, spin-polarised): 74 s on 16 vCPUs (AMD EPYC).", "Together these used 66 vCPU-minutes."]}}